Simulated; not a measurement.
{"material": "amorphous SiO₂/largely crystalline HfO₂ with an oxide layer of 75% Ga and 25% Al", "family": "dipole layers between amorphous silica and largely crystalline hafnia", "design": {"dopant": "Al", "codopant": "Ga", "share": 75}, "added_cations_1e14_per_cm2": {"Al": 1.81, "Ga": 5.44}, "method": "Learned potentials made this structure. NEP89 quenched the two films, and PET-MAD relaxed them, and then, with every mass set to 25 u, melted the middle of the stack at 5000 K, held it at 3200 K for 4.5 ps, cooled it to 1400 K in 9 ps and then to 100 K, and relaxed it. r²SCAN at 500 eV (PAW, Γ point, dipole correction) then relaxed it for up to 12 steps, towards 0.12 eV/Å. Atoms tagged 0 stayed where the potentials put them, and those tagged 2 moved as one body. The undoped stacks' and crystalline oxides' values were calculated beforehand in the DFT code, with the same PAW files. A threshold shift is the vacuum step of a blank, which is the same stack with a layer of HfO₂, less this stack's.", "check_against_measurements": "This method missed its check: for six elements, differences between mean shifts were 0.32 V off, where 0.25 was allowed and predicting no change gives 0.44. That supports a large change's direction, and not its size. The other quantities are unchecked. Measured with Al alone, in other stacks: +40 mV for each 10¹⁴/cm² (Suarez-Segovia et al., IEEE Electron Device Letters), and +0.12 V for 0.56 nm of its oxide (Zheng et al., IEEE Transactions on Electron Devices, 2022). No measured shift was compared for Ga.", "limits": "There is no silicon channel, gate metal or fixed charge, and the layer was put at the interface by hand. The potentials have no explicit long-range electrostatics. PET-MAD's energies favour large dipoles more than r²SCAN's do, so it probably exaggerates differences between layers. The slab's free faces can set its gap. The melt's height is fixed by an assumed volume for each oxide, which the added thickness mostly repeats.", "note": "This is one small glass. Its step scatters from glass to glass by 0.6 to 1.2 V, depending on the layer, so only the mean of many is a prediction. A state's shares are as the DFT code divides it among the atoms, and another division would give other shares.", "zero_of_the_shifts": "The blank only adds HfO₂ to HfO₂, which should shift nothing, yet its vacuum step lies 0.26 ± 0.05 V from that of the stack with no layer, for an unknown cause. So the zero of these shifts is unsure by about that much, and those from the blank were mostly more negative than the measured ones.", "threshold_shift_of_all_cells_V": {"mean": 0.098, "standard_error": 0.073, "cells": 128, "mean_from_the_stack_with_no_layer": 0.363}, "r2SCAN": {"vacuum_step_hafnia_less_silica_eV": -1.447, "slab_gap_eV": 4.188, "highest_filled_state_shares": {"Si": 0.0, "O": 0.95, "Hf": 0.05, "Ga": 0.0, "Al": 0.0}, "lowest_empty_state_shares": {"Si": 0.05, "O": 0.56, "Hf": 0.06, "Ga": 0.27, "Al": 0.05}, "threshold_shift_V": -0.858, "largest_force_left_eV_per_angstrom": 0.093, "dopants": {"Al": {"effective_coordination_number": 3.92, "oxygen_bond_angstrom": 1.751, "share_of_its_oxygens_on_Si": 0.12, "share_of_its_oxygens_on_Hf": 0.62}, "Ga": {"effective_coordination_number": 4.13, "oxygen_bond_angstrom": 1.867, "share_of_its_oxygens_on_Si": 0.5, "share_of_its_oxygens_on_Hf": 0.4}}, "Si_O_Si_bridges": 43, "oxygens_on_one_Si": 10, "O_O_bonds": 0}, "structure_from_the_learned_potentials": {"cell_angstrom": [10.5, 10.5, 29.0], "elements": "Si O Si Si Si O O Si O O Si O O O O O Si O Si O O O O Si O Si Si O O O O Si O O O Si Si Si O O O Si Si Si Si O Si O O O O O O Si O O Si O O O O O O O O O Si O O Si O O Hf Hf O O O O Hf O Hf O O O O O O O Hf O O O O Hf Hf O O O Hf Hf O O Hf Hf O O O Hf O O O O O O O Hf Hf O Hf O O O O O O O O Hf O Hf O Hf Hf O O Hf O Hf O Hf O Hf Hf O Ga O Ga O O Ga Ga O O Ga O O Al O O Al O O O Ga", "tags": "00010100000110000111010101100011010000111011011010101100001101001110101121222121112211121121222212212221221122112221221111221112121121122122111111111111111111111111", "positions_angstrom": [[4.517, 4.554, 6.403], [3.075, 4.313, 7.096], [4.161, 9.939, 6.42], [6.401, 9.3, 12.154], [8.043, 7.101, 6.486], [3.985, 0.853, 10.51], [4.951, 3.144, 5.746], [3.866, 0.668, 8.901], [1.1, 3.578, 8.763], [8.564, 9.489, 8.851], [5.426, 1.963, 6.763], [10.189, 10.162, 10.778], [10.254, 1.605, 12.452], [9.339, 2.092, 8.491], [1.422, 2.11, 6.656], [8.844, 5.83, 5.889], [1.598, 0.598, 7.236], [5.483, 10.31, 12.961], [2.914, 1.306, 11.682], [7.582, 9.854, 11.193], [9.036, 8.365, 6.548], [2.756, 5.89, 13.46], [6.899, 2.22, 7.329], [0.979, 3.285, 14.855], [2.257, 0.732, 8.715], [5.107, 6.751, 11.235], [8.897, 9.297, 10.405], [7.51, 6.721, 7.983], [4.508, 1.939, 8.117], [8.569, 0.456, 6.594], [0.874, 5.806, 11.236], [10.151, 6.806, 11.809], [5.689, 4.797, 7.51], [2.055, 4.393, 15.44], [2.621, 10.382, 6.201], [6.006, 6.187, 8.282], [9.541, 4.578, 6.605], [8.461, 1.982, 7.11], [3.449, 6.714, 11.21], [5.666, 6.092, 9.857], [9.341, 7.753, 10.769], [9.264, 9.726, 7.384], [2.423, 5.961, 15.05], [2.122, 6.481, 12.104], [1.624, 3.633, 7.21], [1.899, 0.073, 12.028], [0.282, 0.102, 12.218], [5.227, 0.574, 5.948], [5.488, 8.327, 11.255], [0.638, 4.596, 6.345], [0.605, 3.796, 13.337], [5.017, 7.252, 7.561], [8.441, 0.829, 14.996], [4.455, 0.54, 14.001], [9.304, 4.631, 8.238], [4.519, 5.859, 5.412], [5.155, 7.275, 5.935], [0.322, 10.137, 7.429], [7.242, 8.536, 13.354], [3.766, 1.644, 13.008], [6.736, 7.377, 5.551], [10.212, 9.722, 13.438], [4.384, 8.617, 5.513], [4.37, 9.854, 8.06], [9.042, 6.113, 12.734], [9.972, 3.516, 10.744], [0.462, 2.956, 11.931], [8.979, 3.137, 6.088], [0.948, 7.62, 12.63], [10.008, 3.449, 9.123], [1.958, 2.6, 11.354], [7.072, 6.217, 15.189], [3.685, 2.885, 22.068], [1.886, 6.574, 19.405], [8.929, 1.474, 21.583], [3.688, 1.513, 23.542], [1.938, 4.003, 21.766], [8.963, 2.4, 17.94], [0.187, 2.889, 22.063], [3.703, 2.59, 19.96], [5.371, 1.332, 19.489], [0.636, 9.6, 16.061], [5.434, 1.475, 21.582], [3.683, 6.773, 23.513], [0.216, 2.61, 19.86], [7.202, 8.858, 16.202], [7.162, 2.649, 19.894], [1.94, 9.26, 21.754], [5.424, 6.494, 19.417], [5.791, 5.312, 17.647], [7.186, 4.334, 23.587], [0.076, 7.869, 19.805], [3.682, 4.331, 23.588], [0.189, 8.143, 22.034], [5.434, 5.481, 23.152], [8.934, 4.0, 21.771], [8.973, 7.571, 17.716], [3.692, 9.569, 23.572], [8.939, 0.219, 23.16], [0.115, 9.083, 18.027], [5.434, 4.001, 21.776], [0.188, 4.334, 23.581], [7.189, 8.14, 22.038], [3.372, 4.301, 17.475], [0.185, 6.773, 23.506], [5.431, 6.728, 21.56], [2.53, 0.266, 17.596], [8.914, 6.427, 19.469], [5.443, 9.258, 21.757], [1.938, 6.733, 21.556], [1.574, 1.818, 14.945], [5.346, 7.925, 18.016], [7.183, 1.515, 23.544], [0.19, 9.571, 23.572], [0.188, 1.514, 23.533], [8.995, 1.092, 19.483], [3.69, 8.141, 22.036], [7.183, 6.774, 23.515], [7.206, 3.878, 18.281], [5.856, 6.086, 12.516], [0.16, 5.326, 19.743], [8.864, 10.169, 17.981], [8.93, 6.73, 21.557], [7.192, 9.57, 23.577], [7.141, 5.348, 19.75], [3.673, 5.386, 19.184], [5.342, 2.67, 17.888], [1.937, 5.481, 23.145], [3.342, 10.081, 14.708], [7.183, 2.887, 22.069], [0.39, 0.105, 19.35], [7.019, 9.256, 18.233], [8.936, 5.481, 23.147], [3.685, 7.82, 19.948], [7.236, 7.894, 19.826], [5.441, 0.219, 23.161], [1.942, 1.477, 21.581], [0.154, 3.925, 18.233], [8.938, 9.258, 21.755], [1.941, 0.219, 23.158], [7.156, 0.177, 19.738], [2.09, 1.404, 19.391], [3.735, 9.212, 18.369], [9.194, 7.929, 14.925], [2.049, 0.3, 15.8], [1.615, 5.351, 17.751], [8.228, 9.592, 14.737], [1.278, 7.006, 15.331], [1.998, 2.866, 17.896], [5.467, 5.557, 15.82], [7.405, 6.639, 13.34], [5.392, 10.44, 17.95], [10.228, 3.4, 15.918], [8.772, 2.227, 16.01], [4.613, 3.905, 15.721], [7.242, 3.251, 16.186], [5.637, 2.544, 16.106], [3.661, 0.056, 19.843], [8.895, 4.98, 17.928], [8.133, 7.345, 16.158], [5.334, 1.2, 15.15], [1.979, 8.12, 18.071], [3.727, 6.235, 16.013], [0.445, 8.409, 14.552]]}, "structure_after_r2SCAN": {"cell_angstrom": [10.5, 10.5, 29.0], "elements": "Si O Si Si Si O O Si O O Si O O O O O Si O Si O O O O Si O Si Si O O O O Si O O O Si Si Si O O O Si Si Si Si O Si O O O O O O Si O O Si O O O O O O O O O Si O O Si O O Hf Hf O O O O Hf O Hf O O O O O O O Hf O O O O Hf Hf O O O Hf Hf O O Hf Hf O O O Hf O O O O O O O Hf Hf O Hf O O O O O O O O Hf O Hf O Hf Hf O O Hf O Hf O Hf O Hf Hf O Ga O Ga O O Ga Ga O O Ga O O Al O O Al O O O Ga", "tags": "00010100000110000111010101100011010000111011011010101100001101001110101121222121112211121121222212212221221122112221221111221112121121122122111111111111111111111111", "positions_angstrom": [[4.517, 4.554, 6.403], [3.075, 4.313, 7.096], [4.161, 9.939, 6.42], [6.588, 9.262, 12.092], [8.043, 7.101, 6.486], [4.028, 0.815, 10.498], [4.951, 3.144, 5.746], [3.866, 0.668, 8.901], [1.1, 3.578, 8.763], [8.564, 9.489, 8.851], [5.426, 1.963, 6.763], [10.361, 10.113, 10.692], [10.304, 1.532, 12.39], [9.339, 2.092, 8.491], [1.422, 2.11, 6.656], [8.844, 5.83, 5.889], [1.598, 0.598, 7.236], [5.605, 10.241, 12.848], [2.987, 1.263, 11.687], [7.79, 9.898, 11.224], [9.036, 8.365, 6.548], [2.868, 5.714, 13.278], [6.899, 2.22, 7.329], [1.147, 3.183, 14.76], [2.257, 0.732, 8.715], [5.234, 6.756, 11.206], [9.03, 9.29, 10.367], [7.51, 6.721, 7.983], [4.508, 1.939, 8.117], [8.569, 0.456, 6.594], [1.017, 5.798, 11.071], [10.28, 6.752, 11.68], [5.689, 4.797, 7.51], [2.275, 4.248, 15.302], [2.621, 10.382, 6.201], [6.006, 6.187, 8.282], [9.541, 4.578, 6.605], [8.461, 1.982, 7.11], [3.581, 6.83, 11.171], [5.708, 6.019, 9.847], [9.466, 7.736, 10.68], [9.264, 9.726, 7.384], [2.628, 5.812, 14.888], [2.251, 6.436, 11.986], [1.624, 3.633, 7.21], [1.993, 0.022, 12.059], [0.373, 0.045, 12.169], [5.227, 0.574, 5.948], [5.75, 8.29, 11.123], [0.638, 4.596, 6.345], [0.674, 3.729, 13.285], [5.017, 7.252, 7.561], [8.593, 0.738, 14.893], [4.606, 0.453, 13.914], [9.304, 4.631, 8.238], [4.519, 5.859, 5.412], [5.155, 7.275, 5.935], [0.322, 10.137, 7.429], [7.415, 8.463, 13.266], [3.887, 1.593, 12.98], [6.736, 7.377, 5.551], [10.292, 9.618, 13.355], [4.384, 8.617, 5.513], [4.37, 9.854, 8.06], [9.171, 6.014, 12.559], [10.007, 3.496, 10.744], [0.511, 2.89, 11.891], [8.979, 3.137, 6.088], [1.074, 7.552, 12.542], [10.008, 3.449, 9.123], [2.013, 2.533, 11.333], [7.272, 6.117, 15.068], [3.891, 2.769, 21.904], [2.113, 6.446, 19.244], [9.134, 1.358, 21.419], [3.893, 1.397, 23.378], [2.144, 3.887, 21.602], [9.151, 2.277, 17.799], [0.392, 2.772, 21.899], [3.901, 2.486, 19.786], [5.578, 1.221, 19.33], [0.803, 9.451, 15.906], [5.639, 1.358, 21.418], [3.889, 6.656, 23.349], [0.419, 2.494, 19.704], [7.469, 8.767, 16.056], [7.356, 2.539, 19.739], [2.146, 9.144, 21.59], [5.648, 6.399, 19.252], [6.024, 5.226, 17.492], [7.391, 4.217, 23.422], [0.288, 7.757, 19.654], [3.888, 4.214, 23.424], [0.394, 8.027, 21.87], [5.639, 5.365, 22.988], [9.14, 3.884, 21.607], [9.226, 7.44, 17.555], [3.897, 9.453, 23.408], [9.144, 0.102, 22.996], [0.331, 8.966, 17.905], [5.639, 3.885, 21.612], [0.393, 4.217, 23.417], [7.394, 8.023, 21.874], [3.602, 4.128, 17.368], [0.39, 6.657, 23.342], [5.637, 6.612, 21.396], [2.686, 0.128, 17.443], [9.131, 6.31, 19.314], [5.648, 9.141, 21.593], [2.144, 6.616, 21.392], [1.667, 1.683, 14.797], [5.551, 7.823, 17.837], [7.388, 1.399, 23.38], [0.396, 9.454, 23.408], [0.393, 1.398, 23.369], [9.202, 0.969, 19.335], [3.895, 8.024, 21.872], [7.388, 6.657, 23.351], [7.415, 3.78, 18.141], [5.957, 6.086, 12.493], [0.381, 5.219, 19.59], [9.085, 10.043, 17.858], [9.135, 6.613, 21.393], [7.398, 9.454, 23.413], [7.352, 5.238, 19.608], [3.909, 5.272, 19.032], [5.535, 2.576, 17.738], [2.143, 5.365, 22.981], [3.511, 9.963, 14.598], [7.389, 2.771, 21.905], [0.6, -0.014, 19.226], [7.216, 9.16, 18.068], [9.141, 5.365, 22.983], [3.904, 7.709, 19.78], [7.443, 7.784, 19.649], [5.646, 0.103, 22.997], [2.147, 1.36, 21.417], [0.373, 3.813, 18.088], [9.144, 9.142, 21.591], [2.147, 0.103, 22.994], [7.355, 0.066, 19.576], [2.287, 1.277, 19.24], [3.938, 9.1, 18.202], [9.392, 7.748, 14.747], [2.194, 0.178, 15.653], [1.857, 5.205, 17.614], [8.516, 9.49, 14.582], [1.487, 6.853, 15.188], [2.2, 2.716, 17.729], [5.664, 5.458, 15.675], [7.572, 6.569, 13.24], [5.588, 10.344, 17.789], [10.428, 3.316, 15.846], [8.97, 2.132, 15.886], [4.818, 3.802, 15.594], [7.447, 3.164, 16.043], [5.852, 2.451, 15.961], [3.864, -0.059, 19.677], [9.108, 4.856, 17.8], [8.356, 7.231, 16.019], [5.499, 1.092, 15.057], [2.19, 7.988, 17.918], [3.947, 6.147, 15.793], [0.63, 8.249, 14.424]]}, "run_times": ["melt and quench of 2 cells with the learned potential PET-MAD, 64 runs (164 atoms): 2,758 to 4,999 s each on 4 vCPUs (AMD EPYC, Intel Xeon).", "r²SCAN relaxation, 128 runs (164 atoms): 114 to 558 s each on 16 vCPUs (AMD EPYC, Intel Xeon).", "HSE06 single point, 4 runs (164 atoms): 427 to 525 s each on 16 vCPUs (AMD EPYC)."]}